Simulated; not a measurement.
{"series": "Rh(CH3C(O)CHC(CH2)O)(acac)* → Rh(acac)* + CH3C(O)CHC(CH2)O* (acac is acetylacetonate, C5H7O2), on the clean faces of conductors", "what_changes": "the face", "about": "These values are gathered from the members' own records, and the series may have further members that aren't given here. A pair of members is compared in the methods that have both. The methods disagree on it if two put it in opposite orders, each by more than any stated margin, and it's otherwise too close to tell if one is within that margin. Signs are counted likewise. A percentage is null where the mean size is within the margin. Agreement between methods doesn't show that they're right.", "quantities": [{"quantity": "the reaction's energy, in eV", "methods_and_checks": ["Plane-wave PAW DFT. rev-vdW-DF2 made the structures and vibrations, from starts that learned potentials proposed, and r²SCAN+rVV10, optB88-vdW and RPBE are single points on those structures. optB88-vdW is close kin to rev-vdW-DF2, so their agreement shows little, and RPBE has no dispersion, so it binds large fragments too weakly. A star marks what is adsorbed. Each fragment is alone in its cell on a clean face, where a film that grows is crowded and rough. Energies are electronic, with no zero-point energy unless they say so. Against 9 binding energies of H, O and small molecules on Ru, Rh and Ir, derived from measurements, the mean absolute error was 0.33 eV (29% of the mean size) in rev-vdW-DF2, 0.49 (43%) in r²SCAN+rVV10, 0.33 (29%) in optB88-vdW and 0.29 (25%) in RPBE. In rev-vdW-DF2, all of them were too strong. RPBE's error is mostly that of NH₃ and two alkanes, which it binds too weakly or not at all. In rev-vdW-DF2, 7 differences between them of over 0.2 eV (0.61 on average) were 25% off, and 100% had the right sign. So rev-vdW-DF2 missed our pass mark (0.2 eV and 25%, with differences under 50% off and 85% right in sign). Trends between faces are barely tested. No measured case had a halogen, a precursor or a large ligand, or was on Mo or a compound. In all 26 whole reactions that were checked against tabulated enthalpies (of metal halides, carbonyls and RuO₄), all four methods put the way from the gaseous precursor to the film too far uphill, by a mean 1.6 to 1.9 eV a molecule (47% to 57% of the mean size). Their spread doesn't show this error, and how it's shared among the steps is unknown."], "members": [{"member": "MnP-type RhSi(011)", "rev-vdW-DF2": -1.22, "r²SCAN+rVV10": -1.14, "optB88-vdW": -1.22, "RPBE": -1.3}, {"member": "Rh(100)", "rev-vdW-DF2": -0.23, "r²SCAN+rVV10": -0.29, "optB88-vdW": -0.09, "RPBE": -0.03}, {"member": "Rh(111)", "rev-vdW-DF2": 0.93, "r²SCAN+rVV10": 1.1, "optB88-vdW": 0.89, "RPBE": 0.27}, {"member": "Rh(211)", "rev-vdW-DF2": -0.23, "r²SCAN+rVV10": -0.2, "optB88-vdW": -0.18, "RPBE": -0.36}]}, {"quantity": "the barrier, as the rise from the reactants to the highest of them, the top and the products, in eV"}]}